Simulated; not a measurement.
{"formula": "RbCuTe", "space_group": "C2/m", "property": "band gap", "method": {"name": "HSE06, without phonons or spin–orbit coupling, but for the values that name the coupling", "program": "dft", "known_error": "In our tests on 80 compounds of Cu or Ag, HSE06 missed the measured gap by 0.35 eV on average, and was usually too narrow."}, "notes": ["The change that spin–orbit coupling makes to the gap is from HSE06 made self-consistent with it.", "Coordinates of k are in the reciprocal axes of the conventional cell."], "values": {"band_gap_eV": 1.43, "gap_type": "indirect", "valence_top_at": "zone-boundary point k = (1, 0, 0)", "conduction_bottom_at": "Γ", "least_direct_gap_eV": 1.55, "least_direct_gap_at": "Γ", "band_gap_with_spin_orbit_eV": 1.42, "least_direct_gap_with_spin_orbit_eV": 1.5}, "structure": {"cell": {"a": 13.83, "b": 4.334, "c": 6.434, "beta": 102.01}, "sites": [["Rb", "4i", 0.0975, 0, 0.299], ["Cu", "4i", 0.218, 0, 0.9151], ["Te", "4i", 0.3726, 0, 0.2264]], "relaxed_in": "r²SCAN+rVV10", "starting_structure": "a calculated one from the Open Quantum Materials Database"}, "ground_state": {"method": "r²SCAN+rVV10", "program": "dft", "energy_above_hull_meV_per_atom": 3, "band_gap_eV": 0.91, "band_gap_with_spin_orbit_eV": 0.91, "magnetic_order": "none"}, "run_times": {"this_property": ["HSE06 single point with band energies, 3 runs (6 atoms): from 9 s (25 k-points, bands at 1 k-point) to 33 s (100 k-points, bands at 4 k-points) on 16 vCPUs (Intel Xeon), summing to 68 s.", "HSE06+SOC single point with band energies (6 atoms, 25 k-points, bands at 1 k-point): 44 s on 16 vCPUs (Intel Xeon).", "Together these used 30 vCPU-minutes."]}}